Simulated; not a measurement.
{"formula": "Na3CdIn3Cl8", "space_group": "R-3m", "property": "Bader charges", "method": {"name": "r²SCAN+rVV10, with Bader's analysis of the density", "program": "our DFT code", "known_error": "In our tests on over 100 crystals, our DFT code's and VASP's mean charges of an element differed by 0.01 e in the median, and by about 0.3 e at most, in perchlorates, where our DFT code's match a calculation with all the electrons."}, "notes": ["Sites are numbered by element in the order of the structure's list, and are given only where an element's atoms differ by 0.05 e or more.", "A Bader charge is not an oxidation state: in a salt it's usually smaller, and in an alloy it also counts how the atoms share the space.", "Our own script averages the atoms' charges, and gives any maximum of the density on a bond between two like atoms of a non-metal or metalloid to those atoms.", "The remaining notes are on the crystal's structure and ground state.", "The gap of a halide in r²SCAN+rVV10 is typically 25 to 35% too narrow, by our tests."], "structure": {"cell": {"a": 7.965, "c": 22.285}, "sites": [["Na", "9d", 0.5, 0, 0.5], ["Cd", "3b", 0, 0, 0.5], ["In", "9e", 0.5, 0, 0], ["Cl", "6c", 0, 0, 0.236], ["Cl", "18h", 0.1586, 0.8414, 0.5671]], "relaxed_in": "r²SCAN+rVV10", "starting_structure": "a calculated one from the Alexandria database"}, "values": {"mean_charges_e": {"Na": 0.88, "Cd": 1.21, "In": 0.78, "Cl": -0.78}, "charges_of_unlike_sites_e": {"Cl1": -0.83, "Cl2": -0.76}, "mean_basin_volumes_Å3": {"Na": 9.1, "Cd": 15.9, "In": 30.2, "Cl": 32.5}}, "ground_state": {"method": "r²SCAN+rVV10", "program": "our DFT code", "energy_above_hull_meV_per_atom": 50, "magnetic_order": "none"}, "notes_on_the_results": {"notes": ["The basins leave out 3% of the cell, where the density is under 0.001 electrons per bohr³."]}, "run_times": {"this_property": ["Our DFT code, r²SCAN+rVV10 single point with Bader charges (15 atoms, 100 k-points): 38 s on 4 vCPUs (Intel Xeon)."]}}